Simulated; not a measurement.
{"formula": "SrPdSi3", "space_group": "I4mm", "property": "plasma frequency and Fermi velocity", "method": {"name": "r²SCAN", "program": "The DFT code and BoltzTraP2 26.3.1", "known_error": "In our tests on 28 metals, its plasma frequencies missed the measured ones by 13% in the median and were mostly too high, most of all in the magnets Fe and FeSn, at 1.7 and 2.6 times the measured."}, "notes": ["BoltzTraP2 interpolated the bands from 1224 irreducible k-points. The sums over the Fermi surface are at 300 K, without spin–orbit coupling. The plasma frequency is Drude's, unscreened. All electrons are taken to have one mean free path λ, which isn't calculated. Correlations that make electrons heavier are left out."], "values": {"plasma_frequency_eV": 5.22, "rms_fermi_velocity_1e5_m_per_s": 7.91, "resistivity_times_mean_free_path_1e-16_ohm_m2": 15.1, "lowest_plasma_frequency_eV": 3.99, "highest_plasma_frequency_eV": 5.74, "resistivity_times_mean_free_path_along_best_axis_1e-16_ohm_m2": 13.1, "resistivity_times_mean_free_path_along_worst_axis_1e-16_ohm_m2": 22.0}, "structure": {"cell": {"a": 4.309, "c": 10.02}, "sites": [["Sr", "2a", 0, 0, 0], ["Pd", "2a", 0, 0, 0.3585], ["Si", "2a", 0, 0, 0.6075], ["Si", "4b", 0, 0.5, 0.2437]], "relaxed_in": "r²SCAN", "starting_structure": "a calculated one from the Materials Cloud three-dimensional crystals database, as copied in the data set Massive Atomic Diversity"}, "ground_state": {"method": "r²SCAN", "program": "dft", "energy_above_hull_meV_per_atom": 8, "magnetic_order": "none"}, "notes_on_the_results": {"notes": ["The plasma frequency is 5.74 eV in the ab plane and 3.99 along c, with a root mean square of 5.22.", "The resistivity times λ is 13.1 × 10⁻¹⁶ Ω m² in the ab plane and 22.0 along c, with a harmonic mean of 15.1."]}, "run_times": {"this_property": ["r²SCAN single point with band energies, 5 runs (5 atoms, 512 k-points): from 6 s (bands at 89 k-points) to 12 s (bands at 320 k-points) on 4 vCPUs (AMD EPYC), summing to 48 s.", "r²SCAN single point with band energies, 2 runs (5 atoms, 512 k-points): 5 s (bands at 525 k-points) and 19 s (bands at 1,224 k-points) on 16 vCPUs (AMD EPYC).", "BoltzTraP2, band interpolation and Boltzmann transport, 4 runs (5 atoms): from 8 s (3 bands, 89 irreducible k-points) to 18 s (4 bands, 1,224 irreducible k-points) on 4 vCPUs, summing to 46 s.", "Together these used 13 vCPU-minutes."]}}